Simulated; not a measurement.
{"formula": "FeCr2Ti3(PO4)6", "space_group": "P1", "property": "electric field gradients and quadrupole couplings", "method": {"name": "r²SCAN+U (U = 2.5 eV on Fe, 1 eV on Cr and 1.4 eV on Ti)", "program": "dft", "known_error": "In our tests on 74 crystals, none a known magnet or with a U, 83 quadrupole couplings lay typically 10% from the measured ones, but small ones can be far off, and in four salts with nearly degenerate d orbitals Fe's Mössbauer splittings were mostly 1.6 to 3 times too large."}, "notes": ["The gradients are for atoms at rest. Vzz is the tensor's principal value of largest size. A coupling is the size of eQVzz/h, for the isotope's tabulated quadrupole moment Q (Stone, IAEA, INDC(NDS)-0833, 2021). A site's number counts its element's sites in the structure's order.", "The gradients are those of the magnetic state, whose order, uneven filling of the orbitals or slight distortion can give a site a gradient or an asymmetry that the structure's symmetry forbids. Where it makes a site's atoms differ, the largest is given. An NQR line leaves out the hyperfine field of that order, which would split it.", "The remaining notes are on the crystal's structure and ground state.", "In our tests on oxides, the gap in r²SCAN with a U missed measured ones by 0.5 eV on average, and was about as often too wide as too narrow.", "r²SCAN+U can choose the wrong magnetic order, or give one to a crystal that really has none.", "With a U, an order of the d orbitals can distort a crystal far more than it really does."], "caution": "Some of these results are doubtful; see the notes after them.", "structure": {"cell": {"a": 8.433, "b": 8.438, "c": 8.612, "alpha": 118.36, "beta": 91.71, "gamma": 118.9}, "sites": [["Fe", "1a", 0, 0, 0], ["Cr", "1a", 0.14, 0.718, 0.8621], ["Cr", "1a", 0.6413, 0.7139, 0.3563], ["Ti", "1a", 0.2817, 0.4208, 0.7116], ["Ti", "1a", 0.4956, 0.0029, 0.5039], ["Ti", "1a", 0.7858, 0.4135, 0.2072], ["P", "1a", 0.0945, 0.9141, 0.5989], ["P", "1a", 0.191, 0.5028, 0.1052], ["P", "1a", 0.3985, 0.229, 0.3241], ["P", "1a", 0.5875, 0.9129, 0.8181], ["P", "1a", 0.6886, 0.4959, 0.8935], ["P", "1a", 0.8899, 0.1927, 0.3947], ["O", "1a", 0.0238, 0.5105, 0.1699], ["O", "1a", 0.0543, 0.3761, 0.5853], ["O", "1a", 0.1003, 0.8795, 0.7557], ["O", "1a", 0.1363, 0.1398, 0.6671], ["O", "1a", 0.1729, 0.2969, 0.0481], ["O", "1a", 0.1899, 0.5355, 0.9419], ["O", "1a", 0.2383, 0.0428, 0.1403], ["O", "1a", 0.2475, 0.8986, 0.5137], ["O", "1a", 0.341, 0.3487, 0.4867], ["O", "1a", 0.3867, 0.6961, 0.2685], ["O", "1a", 0.3903, 0.7401, 0.8094], ["O", "1a", 0.4844, 0.1345, 0.3844], ["O", "1a", 0.5225, 0.5165, 0.8541], ["O", "1a", 0.5491, 0.884, 0.6275], ["O", "1a", 0.5577, 0.4066, 0.3017], ["O", "1a", 0.6298, 0.2662, 0.7404], ["O", "1a", 0.6365, 0.1362, 0.9824], ["O", "1a", 0.709, 0.5252, 0.0849], ["O", "1a", 0.7299, 0.0305, 0.4323], ["O", "1a", 0.742, 0.8794, 0.8408], ["O", "1a", 0.8254, 0.3139, 0.3491], ["O", "1a", 0.8788, 0.6591, 0.8959], ["O", "1a", 0.8968, 0.7403, 0.4392], ["O", "1a", 0.9402, 0.0644, 0.2426]], "relaxed_in": "r²SCAN+U (U = 2.5 eV on Fe, 1 eV on Cr and 1.4 eV on Ti)", "starting_structure": "a calculated one from the Materials Project"}, "values": {"sites": {"Fe": {"Vzz_1e21_V_per_m2": -16.1, "asymmetry": 0.78}, "Cr1": {"Vzz_1e21_V_per_m2": -8.49, "asymmetry": 0.43, "isotope": "53Cr", "quadrupole_coupling_size_MHz": 30.8, "highest_NQR_line_MHz": 15.8}, "Cr2": {"Vzz_1e21_V_per_m2": -7.88, "asymmetry": 0.59, "isotope": "53Cr", "quadrupole_coupling_size_MHz": 28.6, "highest_NQR_line_MHz": 15.1}, "Ti1": {"Vzz_1e21_V_per_m2": -3.29, "asymmetry": 0.55, "Vzz_axis": "towards a neighbouring O", "isotope": "49Ti", "quadrupole_coupling_size_MHz": 19.6, "highest_NQR_line_MHz": 4.08}, "Ti2": {"Vzz_1e21_V_per_m2": -2.77, "asymmetry": 0.67, "Vzz_axis": "towards a neighbouring O", "isotope": "49Ti", "quadrupole_coupling_size_MHz": 16.6, "highest_NQR_line_MHz": 3.38}, "Ti3": {"Vzz_1e21_V_per_m2": -3.3, "asymmetry": 0.49, "Vzz_axis": "towards a neighbouring O", "isotope": "49Ti", "quadrupole_coupling_size_MHz": 19.7, "highest_NQR_line_MHz": 4.12}, "P1": {"Vzz_1e21_V_per_m2": -2.25, "asymmetry": 0.7}, "P2": {"Vzz_1e21_V_per_m2": -3.25, "asymmetry": 0.26}, "P3": {"Vzz_1e21_V_per_m2": -3.06, "asymmetry": 0.4}, "P4": {"Vzz_1e21_V_per_m2": -3.32, "asymmetry": 0.43}, "P5": {"Vzz_1e21_V_per_m2": 1.91, "asymmetry": 0.97}, "P6": {"Vzz_1e21_V_per_m2": -3.66, "asymmetry": 0.07}, "O1": {"Vzz_1e21_V_per_m2": 10.0, "asymmetry": 0.05, "isotope": "17O", "quadrupole_coupling_size_MHz": 6.19, "highest_NQR_line_MHz": 1.86}, "O2": {"Vzz_1e21_V_per_m2": 9.3, "asymmetry": 0.42, "isotope": "17O", "quadrupole_coupling_size_MHz": 5.76, "highest_NQR_line_MHz": 1.67}, "O3": {"Vzz_1e21_V_per_m2": 9.88, "asymmetry": 0.4, "isotope": "17O", "quadrupole_coupling_size_MHz": 6.11, "highest_NQR_line_MHz": 1.78}, "O4": {"Vzz_1e21_V_per_m2": 9.97, "asymmetry": 0.08, "isotope": "17O", "quadrupole_coupling_size_MHz": 6.17, "highest_NQR_line_MHz": 1.85}, "O5": {"Vzz_1e21_V_per_m2": 8.85, "asymmetry": 0.21, "isotope": "17O", "quadrupole_coupling_size_MHz": 5.48, "highest_NQR_line_MHz": 1.63}, "O6": {"Vzz_1e21_V_per_m2": 9.49, "asymmetry": 0.7, "isotope": "17O", "quadrupole_coupling_size_MHz": 5.88, "highest_NQR_line_MHz": 1.63}, "O7": {"Vzz_1e21_V_per_m2": 9.39, "asymmetry": 0.36, "isotope": "17O", "quadrupole_coupling_size_MHz": 5.82, "highest_NQR_line_MHz": 1.7}, "O8": {"Vzz_1e21_V_per_m2": 9.58, "asymmetry": 0.08, "isotope": "17O", "quadrupole_coupling_size_MHz": 5.93, "highest_NQR_line_MHz": 1.78}, "O9": {"Vzz_1e21_V_per_m2": 10.1, "asymmetry": 0.21, "isotope": "17O", "quadrupole_coupling_size_MHz": 6.27, "highest_NQR_line_MHz": 1.87}, "O10": {"Vzz_1e21_V_per_m2": 9.68, "asymmetry": 0.63, "isotope": "17O", "quadrupole_coupling_size_MHz": 5.99, "highest_NQR_line_MHz": 1.69}, "O11": {"Vzz_1e21_V_per_m2": 9.34, "asymmetry": 0.76, "isotope": "17O", "quadrupole_coupling_size_MHz": 5.78, "highest_NQR_line_MHz": 1.59}, "O12": {"Vzz_1e21_V_per_m2": 9.36, "asymmetry": 0.08, "isotope": "17O", "quadrupole_coupling_size_MHz": 5.79, "highest_NQR_line_MHz": 1.74}, "O13": {"Vzz_1e21_V_per_m2": 9.77, "asymmetry": 0.08, "isotope": "17O", "quadrupole_coupling_size_MHz": 6.05, "highest_NQR_line_MHz": 1.81}, "O14": {"Vzz_1e21_V_per_m2": 9.43, "asymmetry": 0.34, "isotope": "17O", "quadrupole_coupling_size_MHz": 5.84, "highest_NQR_line_MHz": 1.71}, "O15": {"Vzz_1e21_V_per_m2": 9.5, "asymmetry": 0.82, "isotope": "17O", "quadrupole_coupling_size_MHz": 5.88, "highest_NQR_line_MHz": 1.6}, "O16": {"Vzz_1e21_V_per_m2": 9.63, "asymmetry": 0.17, "isotope": "17O", "quadrupole_coupling_size_MHz": 5.96, "highest_NQR_line_MHz": 1.78}, "O17": {"Vzz_1e21_V_per_m2": 9.98, "asymmetry": 0.14, "isotope": "17O", "quadrupole_coupling_size_MHz": 6.18, "highest_NQR_line_MHz": 1.85}, "O18": {"Vzz_1e21_V_per_m2": 9.35, "asymmetry": 0.48, "isotope": "17O", "quadrupole_coupling_size_MHz": 5.79, "highest_NQR_line_MHz": 1.67}, "O19": {"Vzz_1e21_V_per_m2": 9.58, "asymmetry": 0.67, "isotope": "17O", "quadrupole_coupling_size_MHz": 5.93, "highest_NQR_line_MHz": 1.66}, "O20": {"Vzz_1e21_V_per_m2": 9.14, "asymmetry": 0.14, "isotope": "17O", "quadrupole_coupling_size_MHz": 5.66, "highest_NQR_line_MHz": 1.69}, "O21": {"Vzz_1e21_V_per_m2": 9.74, "asymmetry": 0.03, "isotope": "17O", "quadrupole_coupling_size_MHz": 6.03, "highest_NQR_line_MHz": 1.81}, "O22": {"Vzz_1e21_V_per_m2": 9.92, "asymmetry": 0.44, "isotope": "17O", "quadrupole_coupling_size_MHz": 6.14, "highest_NQR_line_MHz": 1.78}, "O23": {"Vzz_1e21_V_per_m2": 9.49, "asymmetry": 0.8, "isotope": "17O", "quadrupole_coupling_size_MHz": 5.87, "highest_NQR_line_MHz": 1.6}, "O24": {"Vzz_1e21_V_per_m2": 8.66, "asymmetry": 0.1, "isotope": "17O", "quadrupole_coupling_size_MHz": 5.36, "highest_NQR_line_MHz": 1.61}}}, "ground_state": {"method": "r²SCAN+U", "program": "dft", "energy_above_hull_meV_per_atom": 48, "magnetic_order": "ferromagnetic", "kind_of_order_is_decided_in_this_method": false}, "notes_on_the_results": {"notes": ["Where the asymmetry is near 1, Vzz's sign and axis say little.", "The remaining notes are on the crystal's structure and ground state.", "The crystal's relaxation began in space group R3 with 36 atoms in the primitive cell, and didn't keep that symmetry.", "The magnetic order is undecided, since the lowest states are too close to rank with confidence.", "The electrons with a U may settle in several states, and this is the lowest that a search found in this cell."]}, "run_times": {"this_property": ["r²SCAN+U single point with electric field gradients (36 atoms, 120 k-points, spin-polarised): 3.9 min on 16 vCPUs (AMD EPYC)."]}}